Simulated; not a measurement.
{"material": "CdSe₀.₁₈₇₅Te₀.₈₁₂₅/InSb on InSb(110)", "family": "junctions between semiconductors of different families", "design": {"substrate": "InSb", "face": "110", "first": "CdSe0.1875Te0.8125", "second": "InSb"}, "junction": "CdSe₀.₁₈₇₅Te₀.₈₁₂₅/InSb on InSb(110)", "substrate": "InSb", "face": "110", "method": "VASP. Each layer is strained to the substrate's lattice and relaxed in r²SCAN+rVV10. Its band edges are HSE06's, plus the shift that spin–orbit coupling gives the valence edge in r²SCAN. A superlattice of the two, relaxed in r²SCAN, lines them up. An alloy's conduction edge is the centre of its lowest unfolded valley. Its valence edge comes from the centre of its cell's three top levels, split again by the standard three-band formula, with its parents' calculated splitting under this strain and the cell's own strength of spin–orbit coupling.", "check_against_measurements": {"summary": "Against 14 measured junctions between families, the barrier for holes missed by 0.38 eV on average and by up to 0.75. Ten have germanium or its tin alloy as one side, six of them from one laboratory, and all ten steps came out too large in size. Only two join a III–V to a II–VI, and both came out about 0.2 eV too small. The other two, with silicon and copper chloride, came out 0.6 eV too small, and silicon-rich layers were left out of these rules after that was seen. Ten were measured on (001), where the offset depends on the interface's make-up, and all were calculated on (110). Barriers for electrons missed by 0.34 on average, their changes were no better than predicting none, and the gaps weren't scored.", "properties": {"barrier for holes": {"bar": "missed, with values 0.38 eV off on average against a bar of 0.34, though its error in a change is 0.17 where predicting no change has 0.49", "least_change_taken_as_resolved": "0.65 eV"}}, "failed": {"barrier for electrons": "an error in a change of 0.34 eV, against a bar of 0.17 and 0.33 for predicting no change"}}, "limits": "The atoms are at rest and the interfaces abrupt. Each layer is taken as coherent and uniform, whether or not it could be grown so. This method's gaps are mostly too small, by up to about 0.3 eV in cubic III–V compounds, 0.5 in cubic II–VI ones and 0.9 in ZnO, so it can close a narrow gap that is really open. Real interfaces between families mix and dope each other, which is left out. Against the centre of the top levels in cells of 256 atoms, in r²SCAN without spin–orbit coupling, an alloy's valence edge was mostly within 0.04 eV, but up to 0.12 too low in alloys of very unlike anions, whose highest, partly localised level lay up to 0.18 above it. The small cell also mixes the valleys, so the conduction edge can lie 0.3 eV above the cell's lowest level, and is then uncertain by about 0.1.", "definition": "A barrier is the step in energy that a carrier meets in passing from the first layer into the second, as the mean of the superlattice's two interfaces. For electrons it is the second layer's conduction edge less the first's, and for holes the first layer's valence edge less the second's.", "barriers_eV": {"HSE06": {"electrons": -0.255, "holes": -0.737}, "HSE06 with spin–orbit coupling": {"electrons": -0.255, "holes": -0.761}}, "alignment_as_calculated": "of type I, with both carriers in the second layer, though its smaller barrier is near enough to zero for the method's error to change the type", "first_layer": {"material": "CdSe0.1875Te0.8125", "cell": "one special quasirandom structure of 32 atoms", "unstrained_a_by_Vegards_law_A": 6.45, "mean_strain_in_plane_percent": 1.19, "strain_along_growth_axis_percent": -1.12, "mean_tensile_stress_in_plane_GPa": 0.8, "mean_bond_lengths_A": {"Cd–Se": 2.691, "Cd–Te": 2.833}, "band_gap_eV": {"HSE06": 1.3, "HSE06 with spin–orbit coupling": 1.093}, "HSE06_valleys_above_conduction_edge_eV": {"Γ": [0.0], "L": [1.19, 1.19, 1.35, 1.35], "X": [2.0, 2.0, 1.91], "Δ": [2.04, 2.04, 2.0]}, "splitting_of_top_two_valence_bands_from_its_parents_under_this_strain_eV": 0.08, "small_cells_own_highest_level_above_the_valence_edge_eV": 0.009, "structure_before_relaxing": {"cell_A": [[9.231, 0.0, 0.0], [0.0, 13.054, 0.0], [0.0, 0.0, 9.057]], "symbols": ["Cd", "Se", "Cd", "Se", "Cd", "Te", "Cd", "Te", "Cd", "Se", "Cd", "Te", "Cd", "Te", "Cd", "Te", "Cd", "Te", "Cd", "Te", "Cd", "Te", "Cd", "Te", "Cd", "Te", "Cd", "Te", "Cd", "Te", "Cd", "Te"], "positions_A": [[0.0, 0.0, 1.132], [0.0, 1.632, 3.396], [2.308, 3.264, 3.396], [2.308, 4.895, 1.132], [0.0, 0.0, 5.661], [0.0, 1.632, 7.925], [2.308, 3.264, 7.925], [2.308, 4.895, 5.661], [0.0, 6.527, 1.132], [0.0, 8.159, 3.396], [2.308, 9.79, 3.396], [2.308, 11.422, 1.132], [0.0, 6.527, 5.661], [0.0, 8.159, 7.925], [2.308, 9.79, 7.925], [2.308, 11.422, 5.661], [4.615, 0.0, 1.132], [4.615, 1.632, 3.396], [6.923, 3.264, 3.396], [6.923, 4.895, 1.132], [4.615, 0.0, 5.661], [4.615, 1.632, 7.925], [6.923, 3.264, 7.925], [6.923, 4.895, 5.661], [4.615, 6.527, 1.132], [4.615, 8.159, 3.396], [6.923, 9.79, 3.396], [6.923, 11.422, 1.132], [4.615, 6.527, 5.661], [4.615, 8.159, 7.925], [6.923, 9.79, 7.925], [6.923, 11.422, 5.661]]}, "structure_after_relaxing": {"cell_A": [[9.231, 0.0, 0.0], [0.0, 13.054, 0.0], [0.0, 0.0, 9.019]], "symbols": ["Cd", "Se", "Cd", "Se", "Cd", "Te", "Cd", "Te", "Cd", "Se", "Cd", "Te", "Cd", "Te", "Cd", "Te", "Cd", "Te", "Cd", "Te", "Cd", "Te", "Cd", "Te", "Cd", "Te", "Cd", "Te", "Cd", "Te", "Cd", "Te"], "positions_A": [[0.0, 0.074, 1.22], [0.025, 1.676, 3.369], [2.217, 3.255, 3.294], [2.269, 4.907, 1.168], [0.01, 0.094, 5.544], [0.022, 1.671, 7.905], [2.292, 3.364, 7.989], [2.271, 4.903, 5.606], [0.091, 6.506, 1.216], [0.013, 8.14, 3.356], [2.212, 9.687, 3.382], [2.273, 11.437, 1.163], [0.005, 6.597, 5.542], [0.015, 8.138, 7.913], [2.297, 9.799, 7.89], [2.272, 11.439, 5.599], [4.617, -0.038, 1.142], [4.597, 1.685, 3.368], [7.02, 3.165, 3.375], [6.953, 4.921, 1.164], [4.608, -0.016, 5.622], [4.592, 1.675, 7.905], [6.933, 3.275, 7.898], [6.959, 4.909, 5.6], [4.515, 6.399, 1.146], [4.602, 8.153, 3.36], [7.019, 9.668, 3.372], [6.96, 11.435, 1.163], [4.612, 6.485, 5.623], [4.602, 8.14, 7.916], [6.936, 9.775, 7.9], [6.959, 11.436, 5.601]]}}, "second_layer": {"material": "InSb", "cell": "four atoms", "unstrained_a_by_Vegards_law_A": 6.527, "mean_strain_in_plane_percent": 0.0, "strain_along_growth_axis_percent": 0.0, "mean_tensile_stress_in_plane_GPa": 0.0, "mean_bond_lengths_A": {"In–Sb": 2.826}, "band_gap_eV": {"HSE06": 0.308, "HSE06 with spin–orbit coupling": 0.077}, "HSE06_valleys_above_conduction_edge_eV": {"Γ": [-0.0], "L": [0.74, 0.74, 0.74, 0.74], "Δ": [1.42, 1.42, 1.42], "X": [1.55, 1.55, 1.55]}, "r2SCAN_splitting_of_top_two_valence_bands_eV": 0.0, "structure_before_relaxing": {"cell_A": [[4.615, 0.0, 0.0], [0.0, 6.527, 0.0], [0.0, 0.0, 4.615]], "symbols": ["In", "Sb", "In", "Sb"], "positions_A": [[0.0, 0.0, 1.154], [0.0, 1.632, 3.461], [2.308, 3.264, 3.461], [2.308, 4.895, 1.154]]}, "structure_after_relaxing": {"cell_A": [[4.615, 0.0, 0.0], [0.0, 6.527, 0.0], [0.0, 0.0, 4.615]], "symbols": ["In", "Sb", "In", "Sb"], "positions_A": [[0.0, 0.0, 1.154], [0.0, 1.632, 3.461], [2.308, 3.264, 3.461], [2.308, 4.895, 1.154]]}}, "superlattice_before_relaxing": {"cell_A": [[9.231, 0.0, 0.0], [0.0, 13.054, 0.0], [0.0, 0.0, 36.5]], "symbols": ["Cd", "Se", "Cd", "Se", "Cd", "Te", "Cd", "Te", "Cd", "Se", "Cd", "Te", "Cd", "Te", "Cd", "Te", "Cd", "Te", "Cd", "Te", "Cd", "Te", "Cd", "Te", "Cd", "Te", "Cd", "Te", "Cd", "Te", "Cd", "Te", "Cd", "Se", "Cd", "Se", "Cd", "Te", "Cd", "Te", "Cd", "Se", "Cd", "Te", "Cd", "Te", "Cd", "Te", "Cd", "Te", "Cd", "Te", "Cd", "Te", "Cd", "Te", "Cd", "Te", "Cd", "Te", "Cd", "Te", "Cd", "Te", "In", "Sb", "In", "Sb", "In", "Sb", "In", "Sb", "In", "Sb", "In", "Sb", "In", "Sb", "In", "Sb", "In", "Sb", "In", "Sb", "In", "Sb", "In", "Sb", "In", "Sb", "In", "Sb", "In", "Sb", "In", "Sb", "In", "Sb", "In", "Sb", "In", "Sb", "In", "Sb", "In", "Sb", "In", "Sb", "In", "Sb", "In", "Sb", "In", "Sb", "In", "Sb", "In", "Sb", "In", "Sb", "In", "Sb", "In", "Sb", "In", "Sb", "In", "Sb"], "positions_A": [[0.0, 0.074, 1.22], [0.025, 1.676, 3.369], [2.217, 3.255, 3.294], [2.269, 4.907, 1.168], [0.01, 0.094, 5.544], [0.022, 1.671, 7.905], [2.292, 3.364, 7.989], [2.271, 4.903, 5.606], [0.091, 6.506, 1.216], [0.013, 8.14, 3.356], [2.212, 9.687, 3.382], [2.273, 11.437, 1.163], [0.005, 6.597, 5.542], [0.015, 8.138, 7.913], [2.297, 9.799, 7.89], [2.272, 11.439, 5.599], [4.617, 13.016, 1.142], [4.597, 1.685, 3.368], [7.02, 3.165, 3.375], [6.953, 4.921, 1.164], [4.608, 13.038, 5.622], [4.592, 1.675, 7.905], [6.933, 3.275, 7.898], [6.959, 4.909, 5.6], [4.515, 6.399, 1.146], [4.602, 8.153, 3.36], [7.019, 9.668, 3.372], [6.96, 11.435, 1.163], [4.612, 6.485, 5.623], [4.602, 8.14, 7.916], [6.936, 9.775, 7.9], [6.959, 11.436, 5.601], [0.0, 0.074, 10.24], [0.025, 1.676, 12.388], [2.217, 3.255, 12.313], [2.269, 4.907, 10.187], [0.01, 0.094, 14.563], [0.022, 1.671, 16.924], [2.292, 3.364, 17.009], [2.271, 4.903, 14.625], [0.091, 6.506, 10.235], [0.013, 8.14, 12.375], [2.212, 9.687, 12.401], [2.273, 11.437, 10.183], [0.005, 6.597, 14.562], [0.015, 8.138, 16.932], [2.297, 9.799, 16.909], [2.272, 11.439, 14.618], [4.617, 13.016, 10.161], [4.597, 1.685, 12.388], [7.02, 3.165, 12.394], [6.953, 4.921, 10.184], [4.608, 13.038, 14.641], [4.592, 1.675, 16.924], [6.933, 3.275, 16.917], [6.959, 4.909, 14.619], [4.515, 6.399, 10.165], [4.602, 8.153, 12.379], [7.019, 9.668, 12.392], [6.96, 11.435, 10.182], [4.612, 6.485, 14.642], [4.602, 8.14, 16.935], [6.936, 9.775, 16.919], [6.959, 11.436, 14.621], [0.0, 0.0, 19.193], [0.0, 1.632, 21.5], [2.308, 3.264, 21.5], [2.308, 4.895, 19.193], [0.0, 0.0, 23.808], [0.0, 1.632, 26.115], [2.308, 3.264, 26.115], [2.308, 4.895, 23.808], [0.0, 0.0, 28.423], [0.0, 1.632, 30.731], [2.308, 3.264, 30.731], [2.308, 4.895, 28.423], [0.0, 0.0, 33.038], [0.0, 1.632, 35.346], [2.308, 3.264, 35.346], [2.308, 4.895, 33.038], [0.0, 6.527, 19.193], [0.0, 8.159, 21.5], [2.308, 9.79, 21.5], [2.308, 11.422, 19.193], [0.0, 6.527, 23.808], [0.0, 8.159, 26.115], [2.308, 9.79, 26.115], [2.308, 11.422, 23.808], [0.0, 6.527, 28.423], [0.0, 8.159, 30.731], [2.308, 9.79, 30.731], [2.308, 11.422, 28.423], [0.0, 6.527, 33.038], [0.0, 8.159, 35.346], [2.308, 9.79, 35.346], [2.308, 11.422, 33.038], [4.615, 0.0, 19.193], [4.615, 1.632, 21.5], [6.923, 3.264, 21.5], [6.923, 4.895, 19.193], [4.615, 0.0, 23.808], [4.615, 1.632, 26.115], [6.923, 3.264, 26.115], [6.923, 4.895, 23.808], [4.615, 0.0, 28.423], [4.615, 1.632, 30.731], [6.923, 3.264, 30.731], [6.923, 4.895, 28.423], [4.615, 0.0, 33.038], [4.615, 1.632, 35.346], [6.923, 3.264, 35.346], [6.923, 4.895, 33.038], [4.615, 6.527, 19.193], [4.615, 8.159, 21.5], [6.923, 9.79, 21.5], [6.923, 11.422, 19.193], [4.615, 6.527, 23.808], [4.615, 8.159, 26.115], [6.923, 9.79, 26.115], [6.923, 11.422, 23.808], [4.615, 6.527, 28.423], [4.615, 8.159, 30.731], [6.923, 9.79, 30.731], [6.923, 11.422, 28.423], [4.615, 6.527, 33.038], [4.615, 8.159, 35.346], [6.923, 9.79, 35.346], [6.923, 11.422, 33.038]]}, "superlattice_after_relaxing": {"cell_A": [[9.231, 0.0, 0.0], [0.0, 13.054, 0.0], [0.0, 0.0, 36.5]], "symbols": ["Cd", "Se", "Cd", "Se", "Cd", "Te", "Cd", "Te", "Cd", "Se", "Cd", "Te", "Cd", "Te", "Cd", "Te", "Cd", "Te", "Cd", "Te", "Cd", "Te", "Cd", "Te", "Cd", "Te", "Cd", "Te", "Cd", "Te", "Cd", "Te", "Cd", "Se", "Cd", "Se", "Cd", "Te", "Cd", "Te", "Cd", "Se", "Cd", "Te", "Cd", "Te", "Cd", "Te", "Cd", "Te", "Cd", "Te", "Cd", "Te", "Cd", "Te", "Cd", "Te", "Cd", "Te", "Cd", "Te", "Cd", "Te", "In", "Sb", "In", "Sb", "In", "Sb", "In", "Sb", "In", "Sb", "In", "Sb", "In", "Sb", "In", "Sb", "In", "Sb", "In", "Sb", "In", "Sb", "In", "Sb", "In", "Sb", "In", "Sb", "In", "Sb", "In", "Sb", "In", "Sb", "In", "Sb", "In", "Sb", "In", "Sb", "In", "Sb", "In", "Sb", "In", "Sb", "In", "Sb", "In", "Sb", "In", "Sb", "In", "Sb", "In", "Sb", "In", "Sb", "In", "Sb", "In", "Sb", "In", "Sb"], "positions_A": [[-0.0, 0.059, 1.155], [0.024, 1.586, 3.367], [2.218, 3.16, 3.261], [2.267, 4.809, 1.116], [0.009, 0.01, 5.537], [0.019, 1.597, 7.888], [2.293, 3.286, 7.949], [2.274, 4.821, 5.564], [0.108, 6.485, 1.133], [0.016, 8.044, 3.347], [2.213, 9.587, 3.355], [2.271, 11.362, 1.132], [0.006, 6.513, 5.534], [0.015, 8.066, 7.894], [2.3, 9.725, 7.861], [2.274, 11.357, 5.561], [4.618, 12.985, 1.064], [4.598, 1.589, 3.353], [7.02, 3.072, 3.343], [6.952, 4.856, 1.133], [4.609, 12.958, 5.611], [4.592, 1.596, 7.892], [6.93, 3.201, 7.87], [6.957, 4.828, 5.563], [4.496, 6.366, 1.05], [4.602, 8.053, 3.334], [7.021, 9.562, 3.354], [6.962, 11.359, 1.15], [4.611, 6.407, 5.609], [4.602, 8.064, 7.9], [6.933, 9.7, 7.869], [6.957, 11.353, 5.565], [-0.001, -0.009, 10.214], [0.025, 1.594, 12.362], [2.218, 3.172, 12.262], [2.271, 4.831, 10.143], [0.005, -0.011, 14.518], [0.001, 1.576, 16.885], [2.3, 3.27, 16.964], [2.265, 4.805, 14.572], [0.09, 6.424, 10.208], [0.015, 8.048, 12.358], [2.211, 9.599, 12.378], [2.275, 11.356, 10.162], [0.001, 6.502, 14.544], [-0.002, 8.114, 16.89], [2.302, 9.796, 16.984], [2.266, 11.336, 14.604], [4.617, 12.94, 10.151], [4.597, 1.601, 12.387], [7.021, 3.084, 12.371], [6.95, 4.842, 10.162], [4.613, 12.912, 14.612], [4.611, 1.573, 16.895], [6.927, 3.253, 16.986], [6.964, 4.805, 14.616], [4.514, 6.324, 10.152], [4.601, 8.06, 12.382], [7.02, 9.57, 12.354], [6.957, 11.353, 10.156], [4.613, 6.372, 14.639], [4.617, 8.111, 16.9], [6.928, 9.803, 16.969], [6.965, 11.334, 14.575], [-0.0, -0.0, 19.292], [-0.001, 1.738, 21.516], [2.306, 3.372, 21.528], [2.313, 4.941, 19.19], [0.001, 0.096, 23.822], [0.001, 1.723, 26.136], [2.307, 3.355, 26.154], [2.306, 4.987, 23.845], [0.001, 0.09, 28.444], [-0.002, 1.711, 30.76], [2.307, 3.343, 30.782], [2.306, 4.979, 28.47], [0.003, 0.103, 33.087], [0.01, 1.698, 35.412], [2.303, 3.326, 35.346], [2.314, 5.004, 33.076], [-0.004, 6.528, 19.293], [-0.001, 8.265, 21.518], [2.306, 9.899, 21.531], [2.313, 11.466, 19.199], [0.001, 6.621, 23.821], [0.001, 8.245, 26.135], [2.307, 9.877, 26.141], [2.306, 11.516, 23.842], [0.001, 6.615, 28.445], [-0.002, 8.254, 30.749], [2.307, 9.884, 30.745], [2.306, 11.513, 28.441], [0.001, 6.625, 33.056], [0.02, 8.163, 35.407], [2.306, 9.781, 35.241], [2.314, 11.53, 33.041], [4.615, 0.017, 19.305], [4.616, 1.743, 21.53], [6.924, 3.375, 21.532], [6.917, 4.935, 19.195], [4.615, 0.092, 23.827], [4.614, 1.724, 26.134], [6.924, 3.351, 26.142], [6.924, 4.989, 23.843], [4.615, 0.086, 28.435], [4.618, 1.716, 30.74], [6.924, 3.349, 30.748], [6.925, 4.983, 28.445], [4.613, 0.122, 33.068], [4.604, 1.692, 35.405], [6.926, 3.272, 35.253], [6.918, 5.003, 33.034], [4.619, 6.545, 19.306], [4.616, 8.27, 21.532], [6.924, 9.903, 21.531], [6.917, 11.466, 19.192], [4.615, 6.617, 23.825], [4.615, 8.246, 26.134], [6.924, 9.876, 26.147], [6.924, 11.516, 23.846], [4.615, 6.611, 28.437], [4.618, 8.259, 30.729], [6.924, 9.894, 30.765], [6.925, 11.513, 28.45], [4.615, 6.645, 33.038], [4.598, 8.157, 35.403], [6.927, 9.746, 35.283], [6.918, 11.52, 33.083]]}, "run_times": ["r²SCAN+rVV10 relaxation of a strained layer in VASP, 2 runs (4 to 32 atoms): 134 to 3,192 s each on 16 vCPUs (AMD EPYC, Intel Xeon).", "r²SCAN and HSE06 levels of a strained layer in VASP, 2 runs (4 to 32 atoms): 279 to 3,137 s each on 16 vCPUs (AMD EPYC).", "r²SCAN levels of a strained layer, without and with spin–orbit coupling, in VASP, 2 runs (4 to 32 atoms): 91 to 1,421 s each on 16 vCPUs (AMD EPYC, Intel Xeon).", "r²SCAN relaxation of the superlattice in VASP (128 atoms): 2,549 s on 60 vCPUs (Intel Xeon)."]}